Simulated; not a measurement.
{"material": "amorphous SiO₂/largely crystalline HfO₂ with an oxide layer of 75% P and 25% Ti", "family": "dipole layers between amorphous silica and largely crystalline hafnia", "design": {"dopant": "P", "codopant": "Ti", "share": 25}, "added_cations_1e14_per_cm2": {"P": 5.44, "Ti": 1.81}, "method": "Learned potentials made this structure. NEP89 quenched the two films, and PET-MAD relaxed them, and then, with every mass set to 25 u, melted the middle of the stack at 5000 K, held it at 3200 K for 4.5 ps, cooled it to 1400 K in 9 ps and then to 100 K, and relaxed it. r²SCAN at 500 eV (PAW, Γ point, dipole correction) then relaxed it for up to 12 steps, towards 0.12 eV/Å. Atoms tagged 0 stayed where the potentials put them, and those tagged 2 moved as one body. The undoped stacks' and crystalline oxides' values were calculated beforehand in the DFT code, with the same PAW files. A threshold shift is the vacuum step of a blank, which is the same stack with a layer of HfO₂, less this stack's. Each film's order is measured by the strongest Bragg peak of its outermost 12 cations, which is 1 in a perfect crystal. With only that many atoms, even a glass has a sizeable peak by chance. They are mostly atoms that are held during the melt, so either film can be less ordered nearer the layer. A cell counts only if a chain of bonds to oxygen joins the silica to the hafnia. By our own rule, a bond is within 1.25 times the sum of two covalent radii, or 3.1 Å for Ag, Cd, Hg, Tl, Pb, Bi and Po. This test wasn't applied to the blank's cells, or to those of the check against measurements. In trials with P alone, no chain of bonds joined the silica to the hafnia in 3 of 16 cells. The shift of such a cell is that of two separate faces with the oxide between them, and not of a bonded gate stack.", "check_against_measurements": "This method missed its check: for six elements, differences between mean shifts were 0.32 V off, where 0.25 was allowed and predicting no change gives 0.44. That supports a large change's direction, and not its size. The other quantities are unchecked. No measured shift was compared for P. Measured with Ti alone, in other stacks: about +0.25 V for 1 nm of its oxide (Maeng et al., Applied Physics Letters 96, 082905, 2010).", "limits": "There is no silicon channel, gate metal or fixed charge, and the layer was put at the interface by hand. The potentials have no explicit long-range electrostatics. PET-MAD's energies favour large dipoles more than r²SCAN's do, so it probably exaggerates differences between layers. The slab's free faces can set its gap. The melt's height is fixed by an assumed volume for each oxide, which the added thickness mostly repeats.", "zero_of_the_shifts": "The blank only adds HfO₂ to HfO₂, which should shift nothing, yet its vacuum step lies 0.26 ± 0.05 V from that of the stack with no layer, for an unknown cause. So the zero of these shifts is unsure by about that much, and those from the blank were mostly more negative than the measured ones.", "threshold_shift_of_all_cells_V": {"mean": -0.419, "standard_error": 0.09, "cells": 112, "mean_from_the_stack_with_no_layer": -0.178}, "r2SCAN": {"vacuum_step_hafnia_less_silica_eV": -0.769, "slab_gap_eV": 2.763, "highest_filled_state_shares": {"O": 0.94, "Si": 0.0, "Hf": 0.05, "P": 0.01, "Ti": 0.0}, "lowest_empty_state_shares": {"O": 0.21, "Si": 0.0, "Hf": 0.0, "P": 0.02, "Ti": 0.76}, "threshold_shift_V": -0.659, "largest_force_left_eV_per_angstrom": 1.586, "dopants": {"P": {"effective_coordination_number": 3.91, "oxygen_bond_angstrom": 1.535, "share_of_its_oxygens_on_Si": 0.12, "share_of_its_oxygens_on_Hf": 0.54}, "Ti": {"effective_coordination_number": 3.89, "oxygen_bond_angstrom": 1.813, "share_of_its_oxygens_on_Si": 0.12, "share_of_its_oxygens_on_Hf": 0.12}}, "strongest_Bragg_peak_of_the_outermost": {"Hf": 1.0, "Si": 0.47}, "fewest_bonds_to_cut_to_part_the_films": 3, "Si_O_Si_bridges": 46, "oxygens_on_one_Si": 4, "O_O_bonds": 0}, "structure_from_the_learned_potentials": {"cell_angstrom": [10.5, 10.5, 30.0], "elements": "O Si Si Si O O O Si O O O Si Si O Si O Si Si Si O Si O O Si O O O Si Si O O O O O Si O O Si O O Si O O O O Si O O Si O O O O Si O Si O O O Si Si O O Si O O O O O O O O O O O O O O O Hf O O O Hf O O O Hf O O Hf O Hf O O O O Hf O O O Hf O O Hf O O Hf Hf Hf O O O Hf O Hf O O O O O Hf Hf Hf Hf O O O Hf Hf O O Hf O O O Hf Hf Hf O Hf O O O O O O O P O P O O O P O O P O O O O Ti O P P Ti O O O O", "tags": "001111000001101110010001101001100011101001111100110101001111100011011110122121111112121212212111211222211221211221212212121221111222122211212221111111111111111111111111111", "positions_angstrom": [[3.377, 3.662, 5.917], [4.443, 4.417, 6.901], [7.118, 6.532, 9.095], [4.7, 1.88, 11.396], [7.6, 6.844, 12.249], [1.5, 6.354, 12.038], [4.053, 10.207, 8.365], [3.452, 9.07, 7.362], [10.32, 10.194, 5.73], [0.429, 7.787, 7.014], [9.6, 4.135, 7.228], [3.66, 8.743, 12.073], [5.121, 10.088, 9.651], [0.727, 4.237, 5.273], [4.81, 3.884, 13.464], [5.659, 0.784, 10.736], [0.918, 7.765, 11.415], [1.226, 7.245, 8.362], [0.24, 4.218, 8.347], [3.423, 4.65, 13.046], [5.361, 7.169, 6.845], [0.87, 9.965, 8.185], [9.397, 2.346, 5.24], [8.393, 7.989, 11.374], [0.739, 1.245, 10.068], [4.699, 8.564, 6.458], [8.102, 1.731, 10.448], [9.644, 3.925, 5.641], [10.428, 0.563, 8.86], [2.047, 8.886, 11.819], [9.184, 10.235, 9.411], [4.219, 6.012, 6.778], [7.773, 5.666, 7.872], [6.551, 6.678, 5.853], [1.898, 1.925, 10.923], [4.841, 3.306, 10.674], [9.967, 3.672, 9.687], [0.819, 9.331, 6.685], [4.875, 2.322, 12.938], [2.749, 7.837, 8.2], [1.814, 3.294, 6.12], [8.26, 7.426, 9.825], [3.307, 1.141, 10.96], [4.136, 9.633, 13.359], [6.0, 4.81, 12.888], [3.069, 5.917, 12.074], [6.019, 4.172, 6.508], [0.948, 5.666, 8.458], [7.799, 0.098, 10.17], [6.659, 10.018, 9.094], [9.992, 1.498, 7.607], [9.918, 8.036, 11.936], [1.41, 1.772, 5.709], [3.654, 4.111, 9.933], [2.364, 9.515, 6.234], [7.235, 5.285, 6.363], [3.937, 7.203, 12.525], [2.238, 3.385, 10.311], [0.763, 7.752, 9.816], [8.964, 3.067, 10.841], [6.988, 5.409, 11.75], [4.112, 3.984, 8.425], [5.928, 7.349, 8.373], [10.37, 1.303, 6.026], [6.354, 5.701, 10.271], [1.587, 1.932, 12.511], [1.483, 3.366, 7.718], [7.78, 9.511, 11.42], [4.5, 9.014, 10.704], [8.063, 4.263, 11.4], [3.498, 5.589, 10.534], [8.346, 4.826, 5.246], [4.815, 3.622, 15.083], [3.302, 5.403, 22.943], [10.301, 0.152, 22.94], [9.189, 2.396, 16.157], [6.8, 7.931, 22.753], [6.577, 2.246, 16.33], [3.248, 0.413, 19.66], [3.44, 9.224, 20.794], [8.545, 4.091, 20.794], [1.105, 1.479, 21.021], [10.37, 9.349, 16.348], [10.302, 3.929, 24.329], [1.431, 9.345, 20.768], [8.55, 2.636, 24.7], [8.491, 1.343, 21.139], [1.551, 1.266, 23.222], [5.244, 6.239, 21.197], [5.05, 7.888, 24.708], [3.302, 3.928, 24.325], [8.129, 9.168, 20.678], [5.053, 1.265, 23.223], [0.402, 4.353, 19.55], [1.567, 6.456, 21.167], [7.986, 0.345, 18.5], [3.3, 2.677, 22.739], [6.924, 0.311, 20.29], [5.286, 1.363, 21.043], [1.555, 5.076, 24.759], [3.301, 0.15, 22.937], [8.551, 6.521, 23.24], [1.55, 2.635, 24.693], [3.638, 7.652, 19.694], [9.062, 5.548, 19.452], [8.552, 10.332, 24.756], [10.302, 5.405, 22.947], [6.717, 7.638, 20.513], [10.3, 9.185, 24.335], [8.892, 8.938, 17.63], [4.45, 3.943, 20.282], [5.051, 2.634, 24.695], [10.294, 2.681, 22.742], [8.098, 2.165, 17.817], [5.052, 5.075, 24.758], [10.104, 8.455, 20.644], [10.292, 7.932, 22.754], [8.548, 7.889, 24.715], [7.188, 9.63, 16.534], [6.8, 2.679, 22.74], [5.53, 0.135, 18.373], [8.551, 1.268, 23.225], [6.442, 4.198, 20.748], [5.053, 6.517, 23.236], [6.803, 3.928, 24.328], [10.111, 9.809, 19.102], [5.522, 9.264, 20.836], [6.626, 2.685, 19.288], [4.358, 2.12, 19.364], [3.301, 9.184, 24.332], [6.803, 5.404, 22.945], [1.552, 10.331, 24.754], [9.999, 2.635, 20.686], [5.05, 10.33, 24.754], [1.548, 7.889, 24.707], [8.553, 5.077, 24.76], [1.232, 0.515, 19.183], [3.278, 5.885, 20.416], [6.801, 9.183, 24.334], [7.012, 5.704, 19.514], [1.551, 6.518, 23.237], [6.802, 0.15, 22.94], [3.299, 7.928, 22.751], [9.723, 7.383, 18.946], [6.554, 8.356, 18.476], [4.374, 2.761, 17.392], [9.907, 2.048, 18.81], [1.18, 0.906, 17.065], [5.109, 2.473, 16.101], [2.224, 2.702, 18.961], [8.159, 5.677, 16.343], [1.905, 9.273, 17.886], [10.183, 0.78, 13.769], [4.47, 1.18, 15.473], [0.201, 2.039, 13.256], [8.525, 7.121, 16.702], [2.579, 5.164, 18.656], [5.999, 9.453, 17.485], [8.635, 6.776, 21.137], [9.843, 2.731, 12.152], [2.182, 9.749, 15.405], [4.803, 9.067, 16.553], [10.2, 3.731, 15.816], [6.753, 5.387, 16.067], [1.578, 4.03, 18.532], [1.273, 9.928, 16.674], [3.966, 9.976, 15.134], [0.51, 3.177, 14.275], [8.736, 4.72, 17.581], [9.2, 5.198, 15.255], [1.047, 4.012, 17.108]]}, "structure_after_r2SCAN": {"cell_angstrom": [10.5, 10.5, 30.0], "elements": "O Si Si Si O O O Si O O O Si Si O Si O Si Si Si O Si O O Si O O O Si Si O O O O O Si O O Si O O Si O O O O Si O O Si O O O O Si O Si O O O Si Si O O Si O O O O O O O O O O O O O O O Hf O O O Hf O O O Hf O O Hf O Hf O O O O Hf O O O Hf O O Hf O O Hf Hf Hf O O O Hf O Hf O O O O O Hf Hf Hf Hf O O O Hf Hf O O Hf O O O Hf Hf Hf O Hf O O O O O O O P O P O O O P O O P O O O O Ti O P P Ti O O O O", "tags": "001111000001101110010001101001100011101001111100110101001111100011011110122121111112121212212111211222211221211221212212121221111222122211212221111111111111111111111111111", "positions_angstrom": [[3.377, 3.662, 5.917], [4.443, 4.417, 6.901], [7.123, 6.541, 9.086], [4.61, 1.962, 11.431], [7.576, 6.896, 12.229], [1.446, 6.422, 11.968], [4.053, 10.207, 8.365], [3.452, 9.07, 7.362], [10.32, 10.194, 5.73], [0.429, 7.787, 7.014], [9.6, 4.135, 7.228], [3.562, 8.856, 12.099], [5.076, 10.143, 9.671], [0.727, 4.237, 5.273], [4.731, 4.004, 13.393], [5.531, 0.886, 10.698], [0.858, 7.834, 11.374], [1.226, 7.245, 8.362], [0.24, 4.218, 8.347], [3.362, 4.731, 12.893], [5.361, 7.169, 6.845], [0.87, 9.965, 8.185], [9.397, 2.346, 5.24], [8.345, 8.055, 11.355], [0.734, 1.284, 10.052], [4.699, 8.564, 6.458], [7.954, 1.805, 10.244], [9.644, 3.925, 5.641], [10.428, 0.563, 8.86], [1.96, 8.972, 11.777], [9.178, 10.261, 9.428], [4.219, 6.012, 6.778], [7.773, 5.666, 7.872], [6.551, 6.678, 5.853], [1.811, 2.085, 10.915], [4.758, 3.395, 10.717], [9.949, 3.677, 9.702], [0.819, 9.331, 6.685], [4.86, 2.416, 12.959], [2.749, 7.837, 8.2], [1.814, 3.294, 6.12], [8.227, 7.483, 9.809], [3.178, 1.262, 11.104], [3.935, 9.783, 13.389], [5.975, 4.882, 12.864], [3.023, 6.031, 11.986], [6.019, 4.172, 6.508], [0.948, 5.666, 8.458], [7.77, 0.143, 10.122], [6.606, 10.054, 9.106], [9.992, 1.498, 7.607], [9.868, 8.119, 11.906], [1.41, 1.772, 5.709], [3.623, 4.204, 9.91], [2.364, 9.515, 6.234], [7.235, 5.285, 6.363], [3.857, 7.309, 12.511], [2.192, 3.492, 10.221], [0.706, 7.786, 9.778], [8.87, 3.054, 10.789], [7.001, 5.442, 11.749], [4.112, 3.984, 8.425], [5.928, 7.349, 8.373], [10.37, 1.303, 6.026], [6.392, 5.677, 10.252], [1.403, 2.362, 12.446], [1.483, 3.366, 7.718], [7.733, 9.582, 11.398], [4.442, 9.11, 10.749], [8.108, 4.295, 11.466], [3.476, 5.711, 10.446], [8.346, 4.826, 5.246], [4.55, 3.886, 15.005], [2.816, 6.198, 22.903], [9.815, 0.947, 22.9], [8.898, 2.912, 16.045], [6.315, 8.725, 22.713], [6.26, 2.593, 16.283], [2.823, 1.169, 19.646], [2.994, 9.924, 20.743], [8.126, 4.798, 20.685], [0.686, 2.248, 20.981], [10.029, 9.809, 16.372], [9.816, 4.724, 24.289], [0.98, 10.139, 20.757], [8.064, 3.43, 24.66], [8.007, 2.127, 21.081], [1.066, 2.06, 23.183], [4.619, 7.225, 21.189], [4.565, 8.682, 24.668], [2.816, 4.722, 24.286], [7.699, 9.886, 20.644], [4.567, 2.059, 23.183], [-0.127, 5.056, 19.373], [1.092, 7.241, 21.112], [7.573, 0.921, 18.429], [2.814, 3.471, 22.699], [6.498, 0.986, 20.189], [4.904, 2.244, 20.977], [1.07, 5.87, 24.72], [2.816, 0.944, 22.897], [8.066, 7.316, 23.2], [1.065, 3.43, 24.653], [3.084, 8.411, 19.573], [8.449, 6.288, 19.305], [8.066, 11.126, 24.717], [9.816, 6.2, 22.907], [6.234, 8.309, 20.55], [9.815, 9.979, 24.295], [8.564, 9.478, 17.675], [4.056, 4.721, 20.198], [4.566, 3.429, 24.655], [9.808, 3.475, 22.702], [7.777, 2.722, 17.717], [4.566, 5.869, 24.718], [9.701, 9.138, 20.637], [9.807, 8.726, 22.714], [8.063, 8.683, 24.675], [6.851, 9.978, 16.517], [6.314, 3.473, 22.7], [5.111, 0.585, 18.228], [8.065, 2.063, 23.185], [6.08, 4.53, 20.7], [4.568, 7.311, 23.196], [6.317, 4.722, 24.288], [9.693, 10.45, 19.051], [5.061, 10.042, 20.765], [6.23, 3.22, 19.144], [3.837, 2.892, 19.32], [2.816, 9.978, 24.292], [6.318, 6.198, 22.905], [1.067, 11.125, 24.714], [9.576, 3.369, 20.617], [4.565, 11.125, 24.714], [1.063, 8.683, 24.667], [8.068, 5.871, 24.721], [0.787, 1.205, 19.154], [2.803, 6.655, 20.329], [6.316, 9.977, 24.294], [6.442, 6.306, 19.631], [1.066, 7.312, 23.197], [6.317, 0.945, 22.9], [2.814, 8.723, 22.711], [9.42, 8.028, 18.981], [6.148, 8.838, 18.515], [4.013, 3.178, 17.302], [9.56, 2.619, 18.782], [0.791, 1.458, 16.967], [4.788, 2.778, 16.069], [1.773, 3.456, 18.865], [7.663, 6.021, 16.436], [1.515, 9.911, 17.957], [10.388, 1.17, 14.09], [4.157, 1.47, 15.478], [0.053, 2.314, 13.247], [8.068, 7.342, 17.151], [2.074, 5.911, 18.558], [5.638, 9.878, 17.462], [8.166, 7.483, 21.076], [9.546, 2.347, 12.079], [1.872, 10.138, 15.468], [4.48, 9.37, 16.513], [9.908, 4.206, 15.59], [6.311, 5.902, 15.905], [1.091, 4.768, 18.416], [0.918, 10.461, 16.684], [3.646, 10.261, 15.138], [0.033, 3.701, 13.93], [8.017, 5.008, 17.648], [8.812, 5.673, 15.401], [0.608, 4.667, 16.969]]}, "notes_on_the_results": {"note": "This is one small cell. Its step scatters from cell to cell by 0.6 to 1.2 V, depending on the layer, so only the mean of many is a prediction. A state's shares are as the DFT code divides it among the atoms, and another division would give other shares. In 32 of the 112 cells in the mean, cutting 3 bonds or fewer would part the two films. The other 80 have a mean shift of −0.44 ± 0.11 V."}, "run_times": ["melt and quench of 2 cells with the learned potential PET-MAD, 64 runs (171 atoms): 2,286 to 6,537 s each on 4 vCPUs (AMD EPYC, Intel Xeon).", "r²SCAN relaxation, 127 runs (171 atoms): 95 to 1,172 s each on 16 vCPUs (AMD EPYC, Intel Xeon).", "HSE06 single point, 3 runs (171 atoms): 509 to 821 s each on 16 vCPUs (AMD EPYC, Intel Xeon)."]}